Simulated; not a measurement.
{"formula": "CaAl2SiO6", "space_group": "C2", "property": "Pockels effect", "method": {"name": "r²SCAN perturbation theory for χ⁽²⁾, the Raman tensors, the Born charges and the vibrations at Γ, in a clamped cell at 0 K and at low optical frequency", "program": "The DFT code, with our own scripts for combining those by Veithen, Gonze and Ghosez's formula", "known_error": "In our tests on ten bulk crystals with gaps over 1.5 eV in r²SCAN, a main entry was typically 16% from the measured one and 0.6 to 1.3 times it, but three or four times off against films of AlN and GaN, and other entries were rougher."}, "notes": ["r is in Voigt's notation, with x along a, y along b and z normal to both. Symmetry gives the entries that aren't listed, and all change sign in the inverted crystal.", "Each largest value is over all polarisations of the light and directions of the field. The field's sense, which isn't given, is the one that makes r positive, and its parts' signs follow that.", "A field E changes the refractive index n by −n³rE/2.", "The electrons' and the ions' parts are given for the six largest entries only.", "The remaining notes are on the crystal's structure and ground state.", "The gap in r²SCAN is typically 20 to 30% too narrow, by our tests."], "values": {"largest_r_pm_per_V": 0.49, "largest_n3r_pm_per_V": 2.51, "largest_n3r_over_the_permittivity_along_the_field_pm_per_V": 0.3, "of_the_largest_r": {"light_polarised": "along b", "field": "along b", "electrons_part_pm_per_V": 0.22, "ions_part_pm_per_V": 0.26, "clamped_permittivity_along_the_field": 8.32, "vibrations_that_give_most": [{"frequency_cm-1": 367, "part_pm_per_V": 0.24, "kinetic_energy": "76% on O and 21% on Al"}]}, "of_the_largest_n3r": {"light_polarised": "at θ = 64° from z and φ = 84° from x", "field": "at θ = 39° from z and φ = −84° from x", "refractive_index": 1.726, "r_pm_per_V": 0.49, "electrons_part_pm_per_V": 0.19, "ions_part_pm_per_V": 0.3, "vibrations_that_give_most": [{"frequency_cm-1": 367, "part_pm_per_V": 0.13, "kinetic_energy": "76% on O and 21% on Al"}, {"frequency_cm-1": 262, "part_pm_per_V": 0.13, "kinetic_energy": "67% on Ca and 25% on O"}]}, "r_pm_per_V": {"r22": 0.49, "r43": -0.47, "r32": -0.44, "r63": -0.06, "r12": -0.04, "r41": -0.04, "r52": 0.02, "r61": -0.02}, "electrons_parts_pm_per_V": {"r22": 0.22, "r43": -0.15, "r32": -0.15, "r63": -0.01, "r12": -0.01, "r41": -0.01}, "ions_parts_pm_per_V": {"r22": 0.26, "r43": -0.32, "r32": -0.29, "r63": -0.05, "r12": -0.03, "r41": -0.03}, "refractive_indices_for_light_polarised": {"at θ = 67° from z and φ = 180° from x": 1.712, "along b": 1.722, "at θ = 23° from z and φ = 0° from x": 1.746}}, "measured": ["Measured on CaAl2SiO6 (clinopyroxene, C2/c): refractive index 1.71 (at 589 nm, least principal value).", "Measured on CaAl2SiO6 (clinopyroxene, C2/c): refractive index 1.735 (at 589 nm, greatest principal value)."], "structure": {"cell": {"a": 9.604, "b": 8.633, "c": 5.281, "beta": 105.93}, "sites": [["Ca", "2a", 0, 0, 0], ["Ca", "2b", 0, 0.3775, 0.5], ["Al", "2a", 0, 0.5996, 0], ["Al", "2b", 0, 0.7789, 0.5], ["Al", "4c", 0.2146, 0.2878, 0.0368], ["Si", "4c", 0.2091, 0.0931, 0.5323], ["O", "4c", 0.0959, 0.7712, 0.8627], ["O", "4c", 0.1134, 0.6071, 0.3825], ["O", "4c", 0.1283, 0.4597, 0.928], ["O", "4c", 0.1389, 0.9244, 0.4458], ["O", "4c", 0.1431, 0.2031, 0.2756], ["O", "4c", 0.1459, 0.1636, 0.7628]], "relaxed_in": "r²SCAN", "starting_structure": "a calculated one from the Open Quantum Materials Database"}, "ground_state": {"method": "r²SCAN", "program": "dft", "energy_above_hull_meV_per_atom": 21, "magnetic_order": "none"}, "notes_on_the_results": {"notes": ["The electrons' response keeps r²SCAN's own gap, which is about 5.5 eV on its k-mesh, though a mesh can miss the band edges. The cell is clamped, as above its acoustic resonances, so the part that a piezoelectric strain adds is left out.", "The ratio of n³r to the clamped permittivity along the field is largest for about the same light and field as r."]}, "run_times": {"this_property": ["r²SCAN DFPT Raman tensors and χ⁽²⁾ with their ground state (20 atoms, 3×3×3 k-mesh, 80-point k-mesh for the density and further k-points of its own for the field's response): 99 s on 16 vCPUs (Intel Xeon).", "r²SCAN DFPT Γ-point phonons, permittivity and Born charges with their ground state (20 atoms, 48 k-points, further k-points of its own for the field's response): 84 s on 16 vCPUs (Intel Xeon).", "Together these used 49 vCPU-minutes."]}}